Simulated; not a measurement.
{"series": "Responses to fields and strains: ZnO with n Sr on cation sites, in a cell of 48 formula units, stress-free", "what_changes": "the number n", "about": "These values are gathered from the members' own records, and the series may have further members that aren't given here. A pair of members is compared in the methods that have both. The methods disagree on it if two put it in opposite orders, each by more than any stated margin, and it's otherwise too close to tell if one is within that margin. Signs are counted likewise. A percentage is null where the mean size is within the margin. Agreement between methods doesn't show that they're right.", "quantities": [{"quantity": "the wurtzite phase's static permittivity along c", "methods_and_checks": ["DFT, for one domain at 0 K, from structures that the learned potential PET-MAD proposed. Each functional has its own relaxations. Against measurements, the static permittivity of stress-free cells in r²SCAN+rVV10 had errors of +12 to +18% (2 values) in ZnO and its alloys."], "members": [{"member": "n = 0 (Zn48O48)", "r²SCAN+rVV10": 9.52, "r²SCAN": 9.65, "PBEsol": 10.86, "LDA": 10.11, "HSE06": 9.04}, {"member": "n = 2 (Zn46Sr2O48)", "r²SCAN+rVV10": 9.65, "r²SCAN": 9.78, "PBEsol": 10.86, "LDA": 10.15, "HSE06": 9.22}, {"member": "n = 4 (Zn44Sr4O48)", "r²SCAN+rVV10": 9.79, "r²SCAN": 9.94, "PBEsol": 10.92, "LDA": 10.24, "HSE06": 9.43}, {"member": "n = 8 (Zn40Sr8O48)", "r²SCAN+rVV10": 10.2, "r²SCAN": 10.36, "PBEsol": 11.22, "LDA": 10.55, "HSE06": 9.93}, {"member": "n = 12 (Zn36Sr12O48)", "r²SCAN+rVV10": 10.99, "r²SCAN": 11.12, "PBEsol": 11.83, "LDA": 11.22, "HSE06": 10.62}, {"member": "n = 16 (Zn32Sr16O48)", "note": "Its own record lists a doubt. The wurtzite phase's ions don't respond linearly to fields of ±1 MV/cm in r²SCAN+rVV10, so its linear values may hold only for much smaller ones. The wurtzite phase's ions don't respond linearly to strains of ±0.5% in r²SCAN+rVV10, so its linear values may hold only for much smaller ones.", "r²SCAN+rVV10": 15.0, "LDA": 12.81}, {"member": "n = 20 (Zn28Sr20O48)", "note": "No value in r²SCAN+rVV10. It stayed polar, but distorted past our own limit of 0.40 Å rms."}, {"member": "n = 24 (Zn24Sr24O48)", "note": "No value in r²SCAN+rVV10. It stayed polar, but distorted past our own limit of 0.40 Å rms."}], "agreement": {"margin": 0.05, "all methods": {"on_each_member's_sign": {"agree": 6, "disagree": 0}, "on_each_pair's_order": {"agree": 14, "disagree": 0, "too_close_to_tell": 1}}, "LDA against r²SCAN+rVV10": {"on_each_member's_sign": {"agree": 6, "disagree": 0}, "on_each_pair's_order": {"agree": 14, "disagree": 0, "too_close_to_tell": 1}, "mean_difference": -0.0117, "mean_absolute_difference_as_percent_of_the_mean_size": 6.6, "mean_absolute_difference_in_changes_between_members_as_percent_of_their_mean_size": 46.5}, "r²SCAN against r²SCAN+rVV10": {"on_each_member's_sign": {"agree": 5, "disagree": 0}, "on_each_pair's_order": {"agree": 10, "disagree": 0}, "mean_difference": 0.14, "mean_absolute_difference_as_percent_of_the_mean_size": 1.4, "mean_absolute_difference_in_changes_between_members_as_percent_of_their_mean_size": 2.3}, "PBEsol against r²SCAN+rVV10": {"on_each_member's_sign": {"agree": 5, "disagree": 0}, "on_each_pair's_order": {"agree": 9, "disagree": 0, "too_close_to_tell": 1}, "mean_difference": 1.11, "mean_absolute_difference_as_percent_of_the_mean_size": 11.0, "mean_absolute_difference_in_changes_between_members_as_percent_of_their_mean_size": 34.1}, "HSE06 against r²SCAN+rVV10": {"on_each_member's_sign": {"agree": 5, "disagree": 0}, "on_each_pair's_order": {"agree": 10, "disagree": 0}, "mean_difference": -0.382, "mean_absolute_difference_as_percent_of_the_mean_size": 3.8, "mean_absolute_difference_in_changes_between_members_as_percent_of_their_mean_size": 14.0}}}, {"quantity": "the wurtzite phase's e33, in C/m²", "methods_and_checks": ["DFT, for one domain at 0 K, from structures that the learned potential PET-MAD proposed. Each functional has its own relaxations. Against measurements, the constants e of stress-free cells in r²SCAN+rVV10 had errors of +9 to +43% (3 values) in ZnO and its alloys."], "members": [{"member": "n = 0 (Zn48O48)", "r²SCAN+rVV10": 1.33, "r²SCAN": 1.26, "PBEsol": 1.25, "LDA": 1.32, "HSE06": 1.16}, {"member": "n = 2 (Zn46Sr2O48)", "r²SCAN+rVV10": 1.36, "r²SCAN": 1.29, "PBEsol": 1.27, "LDA": 1.35, "HSE06": 1.19}, {"member": "n = 4 (Zn44Sr4O48)", "r²SCAN+rVV10": 1.37, "r²SCAN": 1.31, "PBEsol": 1.29, "LDA": 1.36, "HSE06": 1.22}, {"member": "n = 8 (Zn40Sr8O48)", "r²SCAN+rVV10": 1.35, "r²SCAN": 1.3, "PBEsol": 1.29, "LDA": 1.36, "HSE06": 1.23}, {"member": "n = 12 (Zn36Sr12O48)", "r²SCAN+rVV10": 1.37, "r²SCAN": 1.36, "PBEsol": 1.4, "LDA": 1.43, "HSE06": 1.31}, {"member": "n = 16 (Zn32Sr16O48)", "note": "Its own record lists a doubt. The wurtzite phase's ions don't respond linearly to fields of ±1 MV/cm in r²SCAN+rVV10, so its linear values may hold only for much smaller ones. The wurtzite phase's ions don't respond linearly to strains of ±0.5% in r²SCAN+rVV10, so its linear values may hold only for much smaller ones.", "r²SCAN+rVV10": 1.06, "LDA": 1.3}, {"member": "n = 20 (Zn28Sr20O48)", "note": "No value in r²SCAN+rVV10. It stayed polar, but distorted past our own limit of 0.40 Å rms."}, {"member": "n = 24 (Zn24Sr24O48)", "note": "No value in r²SCAN+rVV10. It stayed polar, but distorted past our own limit of 0.40 Å rms."}], "agreement": {"margin": 0.015, "all methods": {"on_each_member's_sign": {"agree": 6, "disagree": 0}, "on_each_pair's_order": {"agree": 10, "disagree": 0, "too_close_to_tell": 5}}, "LDA against r²SCAN+rVV10": {"on_each_member's_sign": {"agree": 6, "disagree": 0}, "on_each_pair's_order": {"agree": 10, "disagree": 0, "too_close_to_tell": 5}, "mean_difference": 0.0467, "mean_absolute_difference_as_percent_of_the_mean_size": 4.3, "mean_absolute_difference_in_changes_between_members_as_percent_of_their_mean_size": 88.1}, "r²SCAN against r²SCAN+rVV10": {"on_each_member's_sign": {"agree": 5, "disagree": 0}, "on_each_pair's_order": {"agree": 5, "disagree": 0, "too_close_to_tell": 5}, "mean_difference": -0.052, "mean_absolute_difference_as_percent_of_the_mean_size": 3.8, "mean_absolute_difference_in_changes_between_members_as_percent_of_their_mean_size": 140.0}, "PBEsol against r²SCAN+rVV10": {"on_each_member's_sign": {"agree": 5, "disagree": 0}, "on_each_pair's_order": {"agree": 5, "disagree": 0, "too_close_to_tell": 5}, "mean_difference": -0.056, "mean_absolute_difference_as_percent_of_the_mean_size": 5.0, "mean_absolute_difference_in_changes_between_members_as_percent_of_their_mean_size": 260.0}, "HSE06 against r²SCAN+rVV10": {"on_each_member's_sign": {"agree": 5, "disagree": 0}, "on_each_pair's_order": {"agree": 5, "disagree": 0, "too_close_to_tell": 5}, "mean_difference": -0.134, "mean_absolute_difference_as_percent_of_the_mean_size": 9.9, "mean_absolute_difference_in_changes_between_members_as_percent_of_their_mean_size": 270.0}}}, {"quantity": "the wurtzite phase's d33 with its plane clamped, in pm/V", "methods_and_checks": ["DFT, for one domain at 0 K, from structures that the learned potential PET-MAD proposed. Each functional has its own relaxations. Against measurements, the constants d of stress-free cells in r²SCAN+rVV10 had errors of +71 to +122% (2 values) in ZnO and its alloys."], "members": [{"member": "n = 0 (Zn48O48)", "r²SCAN+rVV10": 5.95, "r²SCAN": 5.71, "PBEsol": 5.75, "LDA": 5.51, "HSE06": 5.3}, {"member": "n = 2 (Zn46Sr2O48)", "r²SCAN+rVV10": 6.6, "r²SCAN": 6.33, "PBEsol": 6.37, "LDA": 6.12, "HSE06": 5.87}, {"member": "n = 4 (Zn44Sr4O48)", "r²SCAN+rVV10": 7.13, "r²SCAN": 6.85, "PBEsol": 6.91, "LDA": 6.64, "HSE06": 6.42}, {"member": "n = 8 (Zn40Sr8O48)", "r²SCAN+rVV10": 8.33, "r²SCAN": 7.95, "PBEsol": 8.13, "LDA": 7.84, "HSE06": 7.46}, {"member": "n = 12 (Zn36Sr12O48)", "note": "Its own record lists a doubt. The wurtzite phase's softest strain has a modulus of 18 GPa in r²SCAN+rVV10, 21 GPa in r²SCAN, 21 GPa in PBEsol, 20 GPa in LDA and 27 GPa in HSE06, so the constants d that involve it are uncertain.", "r²SCAN+rVV10": 9.4, "r²SCAN": 9.45, "PBEsol": 10.17, "LDA": 9.52, "HSE06": 8.96}, {"member": "n = 16 (Zn32Sr16O48)", "note": "Its own record lists a doubt. The wurtzite phase's softest strain has a modulus of 8 GPa in r²SCAN+rVV10 and 6 GPa in LDA, so the constants d that involve it are uncertain. The wurtzite phase's ions don't respond linearly to fields of ±1 MV/cm in r²SCAN+rVV10, so its linear values may hold only for much smaller ones. The wurtzite phase's ions don't respond linearly to strains of ±0.5% in r²SCAN+rVV10, so its linear values may hold only for much smaller ones.", "r²SCAN+rVV10": 9.29, "LDA": 10.82}, {"member": "n = 20 (Zn28Sr20O48)", "note": "No value in r²SCAN+rVV10. It stayed polar, but distorted past our own limit of 0.40 Å rms."}, {"member": "n = 24 (Zn24Sr24O48)", "note": "No value in r²SCAN+rVV10. It stayed polar, but distorted past our own limit of 0.40 Å rms."}], "agreement": {"margin": 0.05, "all methods": {"on_each_member's_sign": {"agree": 6, "disagree": 0}, "on_each_pair's_order": {"agree": 14, "disagree": 1}}, "LDA against r²SCAN+rVV10": {"on_each_member's_sign": {"agree": 6, "disagree": 0}, "on_each_pair's_order": {"agree": 14, "disagree": 1}, "mean_difference": -0.0417, "mean_absolute_difference_as_percent_of_the_mean_size": 7.6, "mean_absolute_difference_in_changes_between_members_as_percent_of_their_mean_size": 45.1}, "r²SCAN against r²SCAN+rVV10": {"on_each_member's_sign": {"agree": 5, "disagree": 0}, "on_each_pair's_order": {"agree": 10, "disagree": 0}, "mean_difference": -0.224, "mean_absolute_difference_as_percent_of_the_mean_size": 3.3, "mean_absolute_difference_in_changes_between_members_as_percent_of_their_mean_size": 10.4}, "PBEsol against r²SCAN+rVV10": {"on_each_member's_sign": {"agree": 5, "disagree": 0}, "on_each_pair's_order": {"agree": 10, "disagree": 0}, "mean_difference": -0.016, "mean_absolute_difference_as_percent_of_the_mean_size": 4.3, "mean_absolute_difference_in_changes_between_members_as_percent_of_their_mean_size": 23.4}, "HSE06 against r²SCAN+rVV10": {"on_each_member's_sign": {"agree": 5, "disagree": 0}, "on_each_pair's_order": {"agree": 10, "disagree": 0}, "mean_difference": -0.68, "mean_absolute_difference_as_percent_of_the_mean_size": 9.1, "mean_absolute_difference_in_changes_between_members_as_percent_of_their_mean_size": 10.9}}}, {"quantity": "the wurtzite phase's thickness coupling kt², in %", "methods_and_checks": ["DFT, for one domain at 0 K, from structures that the learned potential PET-MAD proposed. Each functional has its own relaxations. This quantity wasn't checked against measurements in ZnO."], "members": [{"member": "n = 0 (Zn48O48)", "r²SCAN+rVV10": 8.6, "r²SCAN": 7.8, "PBEsol": 6.9, "LDA": 7.5, "HSE06": 7.1}, {"member": "n = 2 (Zn46Sr2O48)", "r²SCAN+rVV10": 9.5, "r²SCAN": 8.6, "PBEsol": 7.8, "LDA": 8.4, "HSE06": 7.9}, {"member": "n = 4 (Zn44Sr4O48)", "r²SCAN+rVV10": 10.1, "r²SCAN": 9.2, "PBEsol": 8.4, "LDA": 9.0, "HSE06": 8.6}, {"member": "n = 8 (Zn40Sr8O48)", "r²SCAN+rVV10": 11.1, "r²SCAN": 10.1, "PBEsol": 9.6, "LDA": 10.2, "HSE06": 9.4}, {"member": "n = 12 (Zn36Sr12O48)", "r²SCAN+rVV10": 11.7, "r²SCAN": 11.5, "PBEsol": 12.0, "LDA": 12.0, "HSE06": 11.1}, {"member": "n = 16 (Zn32Sr16O48)", "note": "Its own record lists a doubt. The wurtzite phase's ions don't respond linearly to fields of ±1 MV/cm in r²SCAN+rVV10, so its linear values may hold only for much smaller ones. The wurtzite phase's ions don't respond linearly to strains of ±0.5% in r²SCAN+rVV10, so its linear values may hold only for much smaller ones.", "r²SCAN+rVV10": 6.9, "LDA": 11.0}, {"member": "n = 20 (Zn28Sr20O48)", "note": "No value in r²SCAN+rVV10. It stayed polar, but distorted past our own limit of 0.40 Å rms."}, {"member": "n = 24 (Zn24Sr24O48)", "note": "No value in r²SCAN+rVV10. It stayed polar, but distorted past our own limit of 0.40 Å rms."}], "agreement": {"margin": 0.15, "all methods": {"on_each_member's_sign": {"agree": 6, "disagree": 0}, "on_each_pair's_order": {"agree": 11, "disagree": 4}}, "LDA against r²SCAN+rVV10": {"on_each_member's_sign": {"agree": 6, "disagree": 0}, "on_each_pair's_order": {"agree": 11, "disagree": 4}, "mean_difference": 0.0333, "mean_absolute_difference_as_percent_of_the_mean_size": 14.9, "mean_absolute_difference_in_changes_between_members_as_percent_of_their_mean_size": 94.7}, "r²SCAN against r²SCAN+rVV10": {"on_each_member's_sign": {"agree": 5, "disagree": 0}, "on_each_pair's_order": {"agree": 10, "disagree": 0}, "mean_difference": -0.76, "mean_absolute_difference_as_percent_of_the_mean_size": 7.5, "mean_absolute_difference_in_changes_between_members_as_percent_of_their_mean_size": 21.8}, "PBEsol against r²SCAN+rVV10": {"on_each_member's_sign": {"agree": 5, "disagree": 0}, "on_each_pair's_order": {"agree": 10, "disagree": 0}, "mean_difference": -1.26, "mean_absolute_difference_as_percent_of_the_mean_size": 13.5, "mean_absolute_difference_in_changes_between_members_as_percent_of_their_mean_size": 53.8}, "HSE06 against r²SCAN+rVV10": {"on_each_member's_sign": {"agree": 5, "disagree": 0}, "on_each_pair's_order": {"agree": 10, "disagree": 0}, "mean_difference": -1.38, "mean_absolute_difference_as_percent_of_the_mean_size": 13.5, "mean_absolute_difference_in_changes_between_members_as_percent_of_their_mean_size": 29.5}}}, {"quantity": "the wurtzite phase's C33, in GPa", "methods_and_checks": ["DFT, for one domain at 0 K, from structures that the learned potential PET-MAD proposed. Each functional has its own relaxations. Against measurements, the stiffness of stress-free cells in r²SCAN+rVV10 had errors of −19 to +14% (5 values) in ZnO and its alloys."], "members": [{"member": "n = 0 (Zn48O48)", "r²SCAN+rVV10": 223.0, "r²SCAN": 221.0, "PBEsol": 217.0, "LDA": 239.0, "HSE06": 219.0}, {"member": "n = 2 (Zn46Sr2O48)", "r²SCAN+rVV10": 206.0, "r²SCAN": 204.0, "PBEsol": 200.0, "LDA": 220.0, "HSE06": 203.0}, {"member": "n = 4 (Zn44Sr4O48)", "r²SCAN+rVV10": 192.0, "r²SCAN": 191.0, "PBEsol": 187.0, "LDA": 205.0, "HSE06": 190.0}, {"member": "n = 8 (Zn40Sr8O48)", "r²SCAN+rVV10": 163.0, "r²SCAN": 163.0, "PBEsol": 159.0, "LDA": 173.0, "HSE06": 165.0}, {"member": "n = 12 (Zn36Sr12O48)", "r²SCAN+rVV10": 145.0, "r²SCAN": 144.0, "PBEsol": 138.0, "LDA": 150.0, "HSE06": 147.0}, {"member": "n = 16 (Zn32Sr16O48)", "note": "Its own record lists a doubt. The wurtzite phase's ions don't respond linearly to fields of ±1 MV/cm in r²SCAN+rVV10, so its linear values may hold only for much smaller ones. The wurtzite phase's ions don't respond linearly to strains of ±0.5% in r²SCAN+rVV10, so its linear values may hold only for much smaller ones.", "r²SCAN+rVV10": 114.0, "LDA": 120.0}, {"member": "n = 20 (Zn28Sr20O48)", "note": "No value in r²SCAN+rVV10. It stayed polar, but distorted past our own limit of 0.40 Å rms."}, {"member": "n = 24 (Zn24Sr24O48)", "note": "No value in r²SCAN+rVV10. It stayed polar, but distorted past our own limit of 0.40 Å rms."}], "agreement": {"margin": 1.5, "all methods": {"on_each_member's_sign": {"agree": 6, "disagree": 0}, "on_each_pair's_order": {"agree": 15, "disagree": 0}}, "LDA against r²SCAN+rVV10": {"on_each_member's_sign": {"agree": 6, "disagree": 0}, "on_each_pair's_order": {"agree": 15, "disagree": 0}, "mean_difference": 10.7, "mean_absolute_difference_as_percent_of_the_mean_size": 6.1, "mean_absolute_difference_in_changes_between_members_as_percent_of_their_mean_size": 10.8}, "r²SCAN against r²SCAN+rVV10": {"on_each_member's_sign": {"agree": 5, "disagree": 0}, "on_each_pair's_order": {"agree": 10, "disagree": 0}, "mean_difference": -1.2, "mean_absolute_difference_as_percent_of_the_mean_size": 0.6, "mean_absolute_difference_in_changes_between_members_as_percent_of_their_mean_size": 2.5}, "PBEsol against r²SCAN+rVV10": {"on_each_member's_sign": {"agree": 5, "disagree": 0}, "on_each_pair's_order": {"agree": 10, "disagree": 0}, "mean_difference": -5.6, "mean_absolute_difference_as_percent_of_the_mean_size": 3.0, "mean_absolute_difference_in_changes_between_members_as_percent_of_their_mean_size": 3.5}, "HSE06 against r²SCAN+rVV10": {"on_each_member's_sign": {"agree": 5, "disagree": 0}, "on_each_pair's_order": {"agree": 10, "disagree": 0}, "mean_difference": -1.0, "mean_absolute_difference_as_percent_of_the_mean_size": 1.4, "mean_absolute_difference_in_changes_between_members_as_percent_of_their_mean_size": 8.5}}}]}